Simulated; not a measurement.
{"formula": "Ba2HgO3", "space_group": "R-3m", "property": "refractive index and optical absorption", "method": {"name": "r²SCAN by independent particles, moved to HSE06's gap, without excitons, local fields, phonons or spin–orbit coupling", "program": "dft", "known_error": "In our tests on 54 crystals with direct gaps over 1.2 eV, it missed the refractive index measured below the gap by 3% on average, while Abbe numbers were about a quarter too high, and absorption near the edge was often only half the measured."}, "notes": ["If p, d or f levels of Hg form a band edge, spin–orbit coupling mixes them, which can brighten a weak or forbidden transition, though not one that parity forbids, and can shrink the spread between polarisations.", "The onsets share the error of HSE06's gap. In our tests on 150 semiconductors to which it gave 1 to 4 eV, HSE06 missed the measured gap by 0.3 eV on average, and was up to about 1 eV too narrow in ionic ones.", "Coordinates of k are in the reciprocal axes of the conventional cell.", "The remaining notes are on the crystal's structure and ground state.", "The gap in r²SCAN is typically 20 to 30% too narrow, by our tests."], "caution": "Some of these results are doubtful; see the notes after them.", "structure": {"cell": {"a": 4.028, "c": 29.076}, "sites": [["Ba", "6c", 0, 0, 0.2208], ["Hg", "3a", 0, 0, 0], ["O", "3b", 0, 0, 0.5], ["O", "6c", 0, 0, 0.0675]], "relaxed_in": "r²SCAN", "starting_structure": "a calculated one, made by putting other elements into a structure from the Materials Project or the Crystallography Open Database and relaxing it with the learned potential PET-OMat"}, "values": {"refractive_index_at_long_wavelengths": 1.92, "electronic_permittivity": 3.7, "refractive_index_at_589_nm": 1.98, "refractive_index_at_589_nm_by_polarisation": {"across c": 1.9, "along c": 2.14}, "birefringence_at_long_wavelengths": 0.204, "birefringence_at_589_nm": 0.235, "abbe_number": 20, "onset_of_direct_absorption_at_1_per_μm_eV": 3.64, "onset_above_band_gap_eV": 0.13, "onset_of_direct_absorption_at_10_per_μm_eV": 3.92, "direct_absorption_at_589_nm_per_μm": 0, "efficiency_of_an_ideal_solar_cell_0.5_μm_thick_by_direct_absorption_percent": 0.9}, "ground_state": {"method": "r²SCAN", "program": "dft", "energy_above_hull_meV_per_atom": 8, "magnetic_order": "none"}, "notes_on_the_results": {"notes": ["Every transition is moved up by 0.84 eV, which makes the least direct gap 3.52 eV, as in HSE06. That is also its band gap.", "The transition across r²SCAN's least direct gap, at the zone-boundary point k = (0.5, 0, 0.5), is weak: its Kane energy 2|p|²/m is 0.10 eV, as a mean over polarisations (0.03 across c and 0.24 along c). The first transition at that point whose mean Kane energy is 1 eV or more lies 1.36 eV higher.", "Some polarisation reaches 1 per μm at 3.56 eV, and at 3.68 eV all of them do, a spread of 0.12 eV. By axis, it is first reached at 3.68 eV across c and 3.56 eV along c.", "Up to 11 eV, the mean ε₂, smoothed by 0.1 eV, has 7 peaks, of which the lowest in energy and the most prominent are 2.6 at 4.1 eV, 2.6 at 5.8 eV, 5.9 at 6.5 eV and 4.4 at 7.3 eV.", "Spin–orbit coupling, which is left out, narrows the least direct gap by 0.08 eV, and may move the onsets by as much."]}, "run_times": {"this_property": ["HSE06 single point with band energies (6 atoms, 100 k-points, bands at 2 k-points): 9 s on 16 vCPUs (AMD EPYC).", "r²SCAN single point with independent-particle optics (6 atoms, 121 k-points, 66 bands, k·p interpolation between the k-points): 19 s on 4 vCPUs (Intel Xeon).", "r²SCAN single point with independent-particle optics (6 atoms, 121 k-points, 1 k-point for the optics, 23 empty bands): 8 s on 4 vCPUs (Intel Xeon).", "Together these used 4.2 vCPU-minutes."]}}